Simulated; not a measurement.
{"formula": "Cs3TlW2S8", "space_group": "P-3m1", "property": "refractive index and optical absorption", "method": {"name": "r²SCAN+rVV10 by independent particles, moved to HSE06's gap, without excitons, local fields, phonons or spin–orbit coupling", "program": "dft", "known_error": "In our tests on 54 crystals with direct gaps over 1.2 eV, it missed the refractive index measured below the gap by 3% on average, while Abbe numbers were about a quarter too high, and absorption near the edge was often only half the measured."}, "notes": ["The onsets share the error of HSE06's gap. In our tests on 56 compounds of Tl, Pb or Bi, HSE06 without spin–orbit coupling missed the measured gap by 0.5 eV on average, and was usually too wide.", "The remaining notes are on the crystal's structure and ground state.", "The gap in r²SCAN+rVV10 is typically 20 to 30% too narrow, by our tests.", "With spin–orbit coupling a gap in r²SCAN+rVV10 is usually too narrow, so it needn't be nearer the real one than the gap without."], "caution": "Some of these results are doubtful; see the notes after them.", "structure": {"cell": {"a": 7.321, "c": 9.94}, "sites": [["Cs", "1a", 0, 0, 0], ["Cs", "2d", "1/3", "2/3", 0.3602], ["Tl", "1b", 0, 0, 0.5], ["W", "2d", "1/3", "2/3", 0.7902], ["S", "2d", "1/3", "2/3", 1.0079], ["S", "6i", 0.1707, 0.8293, 0.7135]], "relaxed_in": "r²SCAN+rVV10", "starting_structure": "a calculated one from the Alexandria database"}, "values": {"refractive_index_at_long_wavelengths": 2.31, "electronic_permittivity": 5.33, "refractive_index_at_589_nm": 2.58, "refractive_index_at_589_nm_by_polarisation": {"across c": 2.6, "along c": 2.54}, "birefringence_at_long_wavelengths": 0.006, "birefringence_at_589_nm": 0.058, "abbe_number": null, "onset_of_direct_absorption_at_1_per_μm_eV": 2.73, "onset_above_band_gap_eV": 0.13, "onset_of_direct_absorption_at_10_per_μm_eV": 2.73, "direct_absorption_at_589_nm_per_μm": 0, "efficiency_of_an_ideal_solar_cell_0.5_μm_thick_by_direct_absorption_percent": 7.9}, "ground_state": {"method": "r²SCAN+rVV10", "program": "dft", "energy_above_hull_meV_per_atom": 47, "magnetic_order": "none"}, "notes_on_the_results": {"notes": ["Every transition is moved up by 0.49 eV, which makes the least direct gap 2.73 eV, as in HSE06. The band gap in HSE06 is 2.60 eV, and without phonons nothing is absorbed between the two.", "The transition across r²SCAN+rVV10's least direct gap, at K, is allowed: its Kane energy 2|p|²/m is 1.90 eV, as a mean over polarisations (2.8 across c and 0.00 along c). That is summed over the 2 transitions within about 0.03 eV of the lowest.", "Up to 10 eV, the mean ε₂, smoothed by 0.1 eV, has peaks of 7.5 at 3.4 eV, 7.7 at 4.8 eV, 3.8 at 5.8 eV and 4.2 at 6.8 eV.", "The mean index rises by 0.4024 from 656 to 486 nm, for an Abbe number of 3.9, which doesn't count, since the crystal absorbs at or near those wavelengths.", "Sunlight (AM1.5G) offers 5.0 mA/cm² above the band gap of 2.60 eV, of which a film 500 nm thick on a mirror, with no reflection at its front, absorbs 3.7 by direct transitions. With only the radiative loss of a perfect absorber with that gap, a film's efficiency would be 7.9%.", "Spin–orbit coupling, which is left out, narrows the least direct gap by 0.28 eV, and may move the onsets by as much."]}, "run_times": {"this_property": ["HSE06 single point with band energies (14 atoms, 36 k-points, bands at 3 k-points): 46 s on 16 vCPUs (Intel Xeon).", "r²SCAN+rVV10 single point with independent-particle optics (14 atoms, 36 k-points, 148 bands, k·p interpolation between the k-points): 54 s on 4 vCPUs (Intel Xeon).", "r²SCAN+rVV10 single point with independent-particle optics (14 atoms, 36 k-points, 1 k-point for the optics, 38 empty bands): 37 s on 4 vCPUs (Intel Xeon).", "Together these used 18 vCPU-minutes."]}}